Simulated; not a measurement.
{"formula": "CrAl2", "space_group": "Pnma", "property": "electric field gradients and quadrupole couplings", "method": {"name": "r²SCAN", "program": "dft", "known_error": "In our tests on 74 crystals, none a known magnet or with a U, 83 quadrupole couplings lay typically 10% from the measured ones, but small ones can be far off, and in four salts with nearly degenerate d orbitals Fe's Mössbauer splittings were mostly 1.6 to 3 times too large."}, "notes": ["The gradients are for atoms at rest. Vzz is the tensor's principal value of largest size. A coupling is the size of eQVzz/h, for the isotope's tabulated quadrupole moment Q (Stone, IAEA, INDC(NDS)-0833, 2021). A site's number counts its element's sites in the structure's order.", "The gradients are those of the magnetic state, whose order, uneven filling of the orbitals or slight distortion can give a site a gradient or an asymmetry that the structure's symmetry forbids. Where it makes a site's atoms differ, the largest is given. An NQR line leaves out the hyperfine field of that order, which would split it.", "The remaining notes are on the crystal's structure and ground state.", "r²SCAN puts the magnetic metals Cr, Fe and Co too low in energy beside many of their compounds, so one that has been made can seem unstable, most of all where that element is among its competing phases.", "r²SCAN can give a metal moments that are too large, or that the real one lacks, and can choose the wrong order.", "r²SCAN's large moments on Cr made several metals' volumes over 5% too large in our tests."], "caution": "Some of these results are doubtful; see the notes after them.", "values": {"sites": {"Cr": {"Vzz_1e21_V_per_m2": 1.07, "asymmetry": 0.18, "isotope": "53Cr", "quadrupole_coupling_size_MHz": 3.87, "highest_NQR_line_MHz": 1.94}, "Al1": {"Vzz_1e21_V_per_m2": 1.79, "asymmetry": 0.24, "Vzz_axis": "at 88° to its shortest bond (to Cr)", "isotope": "27Al", "quadrupole_coupling_size_MHz": 6.35, "highest_NQR_line_MHz": 1.88}, "Al2": {"Vzz_1e21_V_per_m2": -0.76, "asymmetry": 0.75, "Vzz_axis": "at 18° to its shortest bond (to Cr)", "isotope": "27Al", "quadrupole_coupling_size_MHz": 2.7, "highest_NQR_line_MHz": 0.744}}}, "structure": {"cell": {"a": 5.493, "b": 3.855, "c": 8.367}, "sites": [["Cr", "4c", 0.1218, 0.25, 0.0942], ["Al", "4c", 0.1276, 0.25, 0.7577], ["Al", "4c", 0.1281, 0.25, 0.4228]], "relaxed_in": "r²SCAN", "starting_structure": "a calculated one from the Alexandria database"}, "ground_state": {"method": "r²SCAN", "program": "dft", "energy_above_hull_meV_per_atom": 64, "magnetic_order": "antiferromagnetic"}, "notes_on_the_results": {"notes": ["By Löwdin's projections, Al1's p orbital along the axis of Vzz holds 0.67 electrons, and the two across it 0.80 each on average; Al2's p orbital along the axis of Vzz holds 0.84 electrons, and the two across it 0.74 each on average. These counts move charge from anions to cations, so they compare only between sites with like neighbours, and to about 0.03 electron. In our tests an imbalance of under 0.2 electron followed the gradient poorly.", "At Cr, a coarser mesh of k-points may change the gradient by up to a quarter, or by 0.04 × 10²¹ V/m² where it is small."]}, "run_times": {"this_property": ["r²SCAN single point with electric field gradients, 2 runs (12 atoms, spin-polarised): 19 s (504 k-points) and 56 s (1,080 k-points) on 16 vCPUs (AMD EPYC).", "r²SCAN single point (12 atoms, 504 k-points, spin-polarised): 25 s on 16 vCPUs (AMD EPYC).", "Together these used 27 vCPU-minutes."]}}